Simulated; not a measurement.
{"formula": "C20H28N8Na2NiO6", "space_group": "P-1", "property": "surface energy and band edges", "of": {"face": "(0 1 2)", "termination": "N (out of NH), with H (out of 3 H) at 0.23 Å, C (out of C2O) at 0.56 Å, H (out of CNH) at 0.77 Å, CN (out of C2NH2) at 1.10 Å, H (out of CH) at 1.41 Å, C (out of CH) at 1.88 Å, CH2 (out of C2NH2) at 2.10 Å, OH at 2.34 Å, CN (out of CNH) at 2.55 Å, CO (out of C2O) at 2.72 Å, 2 H (out of 3 H) at 2.96 Å, Na at 3.10 Å, H (out of NH) at 3.24 Å and C at 3.34 Å beneath it as cut"}, "method": {"name": "r²SCAN+rVV10 on a slab, with HSE06 for the band edges that are marked so", "program": "dft", "known_error": "Magnets with a gap are untested, and on ten faces of other crystals ionisation energies were on average 0.8 eV too low in r²SCAN and 0.4 eV off in HSE06, and up to 1.7 and 1.1 too low."}, "notes": ["The slab was started in the crystal's magnetic order, and no other was tried at the face.", "The band edges are the crystal's own, and leave out the face's states in the gap.", "Layers, chains or molecules can stay where the learned potential left them, with forces under the limit, so the outer atoms' moves are unsure.", "The moments are sizes, for each element's outermost atoms, however deep those lie. Each is within a sphere whose radius is about 0.4 of its atom's shortest bond, so a change in that bond at the face changes the value by that alone.", "The cut isn't flat, but goes round some atoms.", "The cut breaks 1.6 Na–N (2.34 Å) and 1.6 Na–O (2.37 Å) bonds per nm², for the two new faces together.", "The slab's atoms weren't shaken in DFT, so any distortion that orders the orbitals at the face may have been missed. In our tests with a U on six faces whose ions have a choice of orbitals, shaking lowered two surface energies, by 12 and 23%.", "The slab is bare and stoichiometric. A learned potential (PET-OMat) chose its cut and starting positions, from which r²SCAN+rVV10 relaxed it, with its middle held. A reconstruction may have been missed.", "The remaining notes are on the crystal's structure and ground state.", "Without a U, the gap in r²SCAN+rVV10 of a compound with moments on an open d shell can be several times too narrow.", "r²SCAN+rVV10 can choose the wrong magnetic order, or give one to a crystal that really has none."], "caution": "Some of these results are doubtful; see the notes after them.", "values": {"surface_energy_J_per_m2": null, "ionisation_energy_eV": 5.17, "electron_affinity_eV": 2.18, "ionisation_energy_hse06_eV": 6.12, "electron_affinity_hse06_eV": 1.8, "gap_at_face_eV": 2.82, "filled_surface_states_above_valence_top_eV": 0.18, "tensile_surface_stress_averaged_over_directions_N_per_m": 0.1, "outer_atoms_move_out_from_slab_middle_A": {"N": -3.18}, "moment_within_spheres_of_topmost_atoms_μB": {"Ni": 1.64}, "their_moment_within_spheres_in_the_crystal_μB": {"Ni": 1.65}}, "structure": {"cell": {"a": 7.53, "b": 9.222, "c": 9.886, "alpha": 66.7, "beta": 90.07, "gamma": 89.5}, "sites": [["Na", "2i", 0.0236, 0.3718, 0.913], ["Ni", "1a", 0, 0, 0], ["C", "2i", 0.1442, 0.7966, 0.3256], ["C", "2i", 0.1523, 0.6018, 0.5583], ["C", "2i", 0.1572, 0.2735, 0.2235], ["C", "2i", 0.2277, 0.0879, 0.4711], ["C", "2i", 0.2831, 0.8777, 0.8702], ["C", "2i", 0.3097, 0.3672, 0.3912], ["C", "2i", 0.3395, 0.1418, 0.8783], ["C", "2i", 0.3495, 0.7545, 0.818], ["C", "2i", 0.3804, 0.0156, 0.8369], ["C", "2i", 0.4645, 0.2789, 0.8299], ["O", "2i", 0.1381, 0.8447, 0.9421], ["O", "2i", 0.1508, 0.4043, 0.1187], ["O", "2i", 0.2047, 0.1511, 0.951], ["N", "2i", 0.0892, 0.8846, 0.2118], ["N", "2i", 0.1047, 0.4996, 0.6663], ["N", "2i", 0.2251, 0.7123, 0.4467], ["N", "2i", 0.2276, 0.2451, 0.3555], ["H", "2i", 0.1035, 0.1676, 0.2136], ["H", "2i", 0.1594, 0.0886, 0.5685], ["H", "2i", 0.1627, 0.007, 0.4319], ["H", "2i", 0.2471, 0.3714, 0.4891], ["H", "2i", 0.2596, 0.7495, 0.7328], ["H", "2i", 0.2922, 0.4802, 0.2991], ["H", "2i", 0.3462, 0.6382, 0.9088], ["H", "2i", 0.3639, 0.047, 0.5041], ["H", "2i", 0.4447, 0.3489, 0.7123], ["H", "2i", 0.4514, 0.341, 0.4138], ["H", "2i", 0.4374, 0.3541, 0.8893], ["H", "2i", 0.3976, 0.7616, 0.1536], ["H", "2i", 0.4833, 0.7782, 0.7737], ["H", "2i", 0.5033, 0.0252, 0.7771]], "relaxed_in": "r²SCAN+rVV10", "starting_structure": "a measured one from the Crystallography Open Database", "slab": {"atoms": 325, "thickness_A": 24.4, "surface_cell": {"a": 7.53, "b": 17.14, "gamma": 89.4}}}, "ground_state": {"method": "r²SCAN+rVV10", "program": "dft", "energy_above_hull_meV_per_atom": 192, "magnetic_order": "ferromagnetic", "kind_of_order_is_decided_in_this_method": false}, "notes_on_the_results": {"notes": ["Relaxed in a learned potential, the crystal would itself distort in this face's cell. That may have lowered the surface energy by up to 0.04 J/m², so it isn't given as a value. The slab's free planes may have distorted too, so its other values are less sure.", "Relaxing moves N atoms by up to 3.6 Å, so the values are of a face that has rearranged, and may no longer end as it was cut.", "Another cut of this face, which the learned potential puts about as low or lower, wasn't calculated to the end or failed a check.", "The remaining notes are on the crystal's structure and ground state.", "Its volume ends 7% smaller than in the measured structure from which it began. The calculation leaves out thermal and zero-point expansion.", "The magnetic order is undecided, since the lowest states are too close to rank with confidence. The spins lie 7.5 Å or more apart and hardly couple, so they would be paramagnetic at all but the lowest temperatures."]}, "run_times": {"this_property": ["The learned potential PET-OMat, first guess at the structure, which DFT may not use (65 atoms): 57 s on 4 vCPUs (AMD EPYC).", "The learned potential PET-OMat, screening and relaxations of candidate slabs, 7 runs: from 8 s (at most 96 atoms) to 23 min (at most 200 atoms, 14 faces) on 16 vCPUs, summing to 48 min.", "r²SCAN+rVV10 relaxation in a fixed cell, 8 runs (spin-polarised, cell with vacuum): from 2.7 min (195 atoms, 3 k-points, 13 steps) to 12 min (325 atoms, 3 k-points, 11 steps) on 16 vCPUs (Intel Xeon), summing to 55 min.", "r²SCAN+rVV10 single point, 15 runs (spin-polarised): from 41 s (65 atoms, 30 k-points) to 5.8 min (325 atoms, 6 k-points, cell with vacuum) on 16 vCPUs, summing to 35 min.", "r²SCAN+rVV10 single point with band energies, 5 runs (spin-polarised): from 23 s (65 atoms, 18 k-points, bands at 1 k-point) to 15 min (325 atoms, 6 k-points, bands at 17 k-points, cell with vacuum) on 16 vCPUs (Intel Xeon), summing to 43 min.", "HSE06 single point with band energies (65 atoms, 18 k-points, bands at 2 k-points, spin-polarised): 50 s on 32 vCPUs (AMD EPYC).", "HSE06 single point, 4 runs (spin-polarised, cell with vacuum): from 3.1 min (130 atoms, 4 k-points) to 13 min (195 atoms, 2 k-points) on 16 vCPUs, summing to 31 min.", "Together these used 57 vCPU-hours.", "These runs were for 4 cuts of its faces together."]}}